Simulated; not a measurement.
{"formula": "SiSe2", "space_group": "Ibam", "property": "the gap in a hybrid whose share of exact exchange follows the crystal's screening", "method": {"name": "a dielectric-dependent hybrid, starting from the crystal as relaxed in r²SCAN+rVV10", "program": "dft", "run_in": "DD-r²SCANH with spin–orbit coupling", "in_general": "DD-r²SCANH is r²SCAN with a share 1/ε∞ of exact exchange at every range. Elements beyond Ni bring spin–orbit coupling, except beside some lanthanides. Zero-point motion, narrowing wide gaps by up to 1 eV, is omitted. Allowing for both, over 39 solids (Riemelmoser et al., 2026, Nat. Commun. 17, 8323) its mean error was 0.1 eV for gaps under 4.5 eV and 0.4 above. HSE06 rivals it only below 2 eV. The DFT code gives the permittivity and the levels, and our own scripts find the band edges among them.", "caveats": ["This hybrid has no fitted number, but its authors chose r²SCAN as its base by agreement with measured band gaps, and this crystal may have been among those compared."]}, "caution": "Some of these results are doubtful; see the notes after them.", "structure": {"cell": {"a": 5.999, "b": 9.57, "c": 5.849}, "sites": [["Si", "4a", 0, 0, 0.25], ["Se", "8j", 0.2146, 0.1244, 0]], "relaxed_in": "r²SCAN+rVV10", "starting_structure": "a measured one from the Crystallography Open Database"}, "values": {"band_gap_by_DD-r²SCANH_in_eV": 3.29, "excess_of_the_least_direct_gap_over_the_band_gap_by_DD-r²SCANH_in_eV": 0.23, "electronic_permittivity_by_r²SCAN": 4.82}, "notes_on_the_results": {"notes": ["The DFT code calculated the crystal as relaxed in r²SCAN+rVV10, with no atom moved, in the dielectric-dependent hybrid DD-r²SCANH, which here is r²SCAN with 20.8% exact exchange at every range.", "That share is the inverse of the electronic permittivity, which by perturbation theory in r²SCAN is 4.82, the mean of the principal values 4.03, 4.36 and 6.07. One share is a rough description of screening that differs so much by direction.", "Band gap in DD-r²SCANH, with spin–orbit coupling: 3.29 eV, indirect, from a point near k = (0.6, 0, 0) to the zone-boundary point k = (0, 1, 0). The least direct gap is 3.52 eV, at the zone-boundary point k = (0, 1, 0). Without the coupling the band gap is the same. Here k is in the reciprocal axes of the conventional cell."]}, "run_times": {"this_calculation": ["r²SCAN DFPT permittivity and Born charges with their ground state (6 atoms, 5×5×5 k-mesh, 5×5×5 k-mesh for the density and further k-points of its own for the field's response): 10 s on 16 vCPUs (AMD EPYC).", "r²SCAN-based global hybrid single point with band energies (6 atoms, 4×4×4 k-mesh, bands at 2 k-points): 17 s on 16 vCPUs (AMD EPYC).", "r²SCAN+SOC single point with band energies (6 atoms, 32 k-points, with a search for the band edges over many further k-points): 8 s on 16 vCPUs (AMD EPYC).", "r²SCAN-based global hybrid+SOC single point with band energies (6 atoms, 4×4×4 k-mesh, bands at 1 k-point): 2.3 min on 16 vCPUs (Intel Xeon).", "Together these used 46 vCPU-minutes."]}}